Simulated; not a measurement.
{"material": "amorphous Al₆₂Hf₂₄Mg₁₄ oxide", "nominal_atomic_percent": {"Al": 24.31, "Hf": 9.41, "Mg": 5.49, "O": 60.78}, "how_its_cells_were_made": "The learned potential PET-MAD-S 1.6 cooled 6 melts of about 99 atoms (starting temperature 3800 to 4400 K) at 83 to 97 K/ps, with its pressure corrected to DFT's, to 45% of their starting temperature, and then to 300 K in a few ps. VASP, in r²SCAN+rVV10 without spin, then relaxed each glass's atoms and volume at 0 K. Springs kept the hot anions from pairing. So fast a quench leaves more disorder than a real glass has, and the composition may really crystallise or unmix.", "cell": "Number 5 of 6. One cell's values scatter about the glass's.", "atoms_in_the_cell": {"Al": 24, "Hf": 10, "Mg": 5, "O": 61}, "structure": {"method": "A learned potential's quench, last relaxed in r²SCAN+rVV10 by our DFT code.", "cubic_cell_side_angstrom": 10.303, "positions_angstrom": {"Al": [[9.25, 10.17, 7.16], [5.28, 2.96, 7.84], [8.38, 2.08, 2.97], [7.92, 1.74, 9.15], [0.33, 7.98, 1.19], [4.26, 2.39, 5.4], [10.05, 0.89, 0.78], [6.58, 5.47, 6.66], [1.17, 4.86, 6.54], [5.65, 10.14, 0.62], [0.84, 6.03, 9.52], [5.62, 1.78, 3.08], [1.63, 1.64, 7.01], [1.05, 6.63, 3.46], [3.33, 6.65, 10.19], [6.74, 4.7, 3.76], [8.54, 6.39, 1.83], [3.85, 6.36, 4.9], [8.98, 6.97, 8.04], [9.45, 3.79, 0.76], [0.15, 3.26, 3.94], [8.14, 9.6, 2.63], [4.92, 2.83, 0.21], [3.55, 9.9, 5.08]], "Hf": [[5.46, 7.47, 2.67], [1.98, 3.1, 9.56], [7.84, 2.56, 6.14], [2.67, 1.6, 2.11], [0.69, 10.29, 4.22], [8.53, 7.46, 5.0], [5.56, 8.28, 7.85], [6.47, 5.69, 10.01], [6.49, 9.93, 5.21], [1.39, 7.79, 6.76]], "Mg": [[3.9, 5.38, 7.67], [8.4, 8.85, 10.06], [3.0, 8.87, 2.25], [3.83, 4.73, 2.42], [1.96, 9.76, 9.56]], "O": [[4.8, 9.45, 6.35], [7.17, 0.77, 3.41], [5.48, 4.39, 0.75], [1.49, 3.38, 7.44], [0.04, 6.17, 2.05], [9.19, 9.31, 4.36], [9.51, 3.45, 2.46], [2.78, 0.05, 0.91], [9.5, 0.63, 2.45], [1.18, 8.36, 2.78], [6.16, 4.61, 8.15], [4.91, 9.1, 1.8], [4.19, 2.86, 3.59], [2.55, 6.1, 6.31], [5.13, 6.46, 6.39], [0.4, 4.37, 10.02], [1.92, 9.14, 5.46], [5.87, 1.99, 6.4], [4.2, 3.77, 6.52], [2.59, 5.79, 3.69], [3.99, 6.59, 1.49], [1.75, 7.35, 0.22], [2.57, 5.32, 9.23], [8.59, 0.14, 8.76], [2.49, 8.43, 8.2], [7.32, 7.36, 8.77], [0.37, 6.04, 7.71], [8.23, 5.03, 0.59], [0.15, 9.58, 0.24], [0.5, 4.46, 5.04], [6.81, 6.92, 1.27], [1.24, 1.95, 3.63], [6.23, 2.18, 9.31], [8.24, 6.13, 6.63], [7.93, 0.54, 6.23], [9.67, 7.11, 9.73], [2.99, 1.27, 5.96], [1.66, 1.22, 8.71], [6.86, 3.14, 2.96], [3.21, 3.29, 1.05], [3.95, 2.91, 9.0], [0.29, 0.69, 6.28], [6.97, 8.51, 3.71], [6.92, 4.26, 5.44], [4.09, 8.04, 4.19], [2.69, 0.04, 3.5], [5.46, 9.59, 9.27], [8.84, 2.15, 0.3], [5.09, 1.45, 1.38], [8.55, 2.79, 7.88], [9.07, 2.34, 4.6], [0.18, 7.03, 4.97], [8.92, 8.17, 1.8], [4.93, 0.69, 4.38], [4.75, 6.77, 9.12], [5.21, 5.59, 3.73], [7.96, 5.99, 3.54], [1.06, 2.04, 0.86], [7.12, 8.38, 6.33], [7.37, 10.02, 0.99], [9.7, 8.43, 7.18]]}}, "density": {"method": "The volume that VASP's r²SCAN+rVV10 gave after the learned potential's quench.", "known_error": "It was 4% from the measured density (root mean square) in 45 oxide glasses and dense films.", "g_per_cm3": 5.36}, "thermal_conductivity": {"method": "Calculated by the harmonic theory of Allen and Feldman, in r²SCAN+rVV10 without spin, by our plane-wave PAW DFT code. That relaxed the cell's atoms again at its volume, to 0.003 eV/Å, and found its force constants by perturbation theory, at 500 eV and Γ. They were interpolated to 4×4×4 wavevectors, with the long-ranged forces of the Born charges. A mode's diffusivity sums its couplings to the others by the heat flux, and we gave that sum's delta function a Gaussian's standard deviation of 1.4 meV, which is four spacings of the lower half of the modes. The modes have Bose–Einstein statistics, and the structure is frozen at every temperature. Anharmonicity, the long free paths of sound waves, any electrons' heat and a film's interfaces are left out.", "known_error": "It usually reads low, and it failed its check on films. For about 55 bulk oxide glasses at room temperature, it gave a median 0.8 of the measured value, and 0.65 to 1.1 for eight in ten. About a quarter of those were measured as diffusivities, which we multiplied by our own heat capacities. For 19 oxide and nitride films the median was 0.8 too, but that range was 0.5 to 1.6, and it predicted the changes between one laboratory's films no better than assuming none. In–Zn and In–Ga–Zn oxides read 0.45 to 0.75, and no oxide of Hf or Zr could be checked. Other temperatures are nearly unchecked, and the cold values can be much lower still, as Si₃N₄'s was at 100 K.", "at_300_k_w_per_m_k": 1.14, "along_x_y_and_z_at_300_k_w_per_m_k": [1.12, 1.08, 1.23], "by_temperature_w_per_m_k": {"100 K": 0.432, "150 K": 0.681, "200 K": 0.881, "250 K": 1.03, "300 K": 1.14, "400 K": 1.28, "500 K": 1.37, "600 K": 1.41}}, "dielectric_response": {"method": "Perturbation theory in r²SCAN+rVV10 by our DFT code, on a shifted 2×2×2 mesh, with the ions' part from the harmonic modes at Γ. One soft mode can dominate that part in a cell.", "known_error": "These weren't themselves checked against measurements. In 356 oxide cells both constants were a median 2% above those of a method in VASP, whose static constant erred by about 25% against measured oxides. That one was 1.6 to 1.8 times too high for five of nine films with much La or Zr, and only 0.4 to 0.6 of the four highest measured constants, those of Nb₂O₅, SrTa₂O₆, LaLuO₃ and a bismuth borate.", "electronic_dielectric_constant": 3.34, "static_dielectric_constant": 11.9, "mean_born_charges_e": {"Al": 2.88, "Hf": 4.58, "Mg": 2.11, "O": -2.06}}, "run_times": ["r²SCAN+rVV10 relaxation, perturbation theory with a field and Allen–Feldman sums in our DFT code (100 atoms): 415 s on 16 vCPUs (AMD EPYC)."]}